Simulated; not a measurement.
{"material": "amorphous Hf₇₄Si₂₆ oxide", "family": "amorphous high-κ oxides", "design": {"base": "Hf", "second": "Si", "second_percent": 26, "third": null, "third_percent": 0, "fourth": null, "fourth_percent": 0, "nitrogen": 0}, "nominal_atomic_percent": {"Hf": 24.67, "O": 66.67, "Si": 8.67}, "method": "One cell of this glass, which learned potentials quenched from the melt and DFT then relaxed. One cell's values scatter about the glass's. Springs kept the hot anions from pairing. So fast a quench leaves more disorder than a real glass has, and the composition may really crystallise or unmix. VASP then calculated the cells in r²SCAN+rVV10 at one k-point, without spin. A learned potential proposes how the ions follow a strain or a field, and directions in which it slides are pinned. That can leave one cell's modulus a fifth too high. The moduli are Voigt's averages, an upper bound. Neighbours are counted within 1.32 times the cation's usual distance to its three nearest anions, and their means are over the cations. The mean bond length averages each kind of bond's median. The formation energy is from the elements' crystals and molecules, with no correction. The electrons' responses are plain r²SCAN's. The spectrum is of independent electrons on a finer mesh, with the empty bands raised by HSE06's shift. Tauc's line is fitted where α is 30,000 to 200,000 per cm, and no gap is given where it ends well below the cells' lowest transitions. The index is at 633 nm, from ε∞ in a finite field, with that spectrum's dispersion.", "check_against_measurements": {"summary": "Against measurements on dense films and bulk glasses of oxides and oxynitrides, this method's mean error, and its root-mean-square error in a change, were: density 1% low and 5% (45 cases); Young's modulus 18% low and 21% (29 cases); index 1% high and 3% (34 cases); dielectric constant κ 3% low and 37% (76 cases); Tauc gap 13% low and 23% (31 cases, and 1 with no value). Over amorphous materials of all sorts, they were 1% high and 2% for 50 bond lengths, and 1% high and 13% for 53 coordination numbers. No formation energy or thermal conductivity was compared.", "properties": {"density": {"bar": "met", "least_change_taken_as_resolved": "12%"}, "Young's modulus": {"bar": "missed, with an error in a change of 21% (23% among films), against a bar of 11% and 64% for predicting no change", "least_change_taken_as_resolved": "26%"}, "refractive index": {"bar": "missed, with an error in a change of 4.1% among films, against a bar of 3.5% and 19% for predicting no change", "least_change_taken_as_resolved": "7%"}, "dielectric constant κ": {"bar": "missed, with an error in a change of 37% (45% among films), against a bar of 15% and 90% for predicting no change", "least_change_taken_as_resolved": "57%"}, "Tauc gap": {"bar": "missed, with an error in a change of 23%, against a bar of 9% and 39% for predicting no change", "least_change_taken_as_resolved": "26%"}, "mean bond length": {"bar": "missed, with an error in a change of 2.7% among films, against a bar of 2% and 22% for predicting no change", "least_change_taken_as_resolved": "4%"}, "mean coordination number": {"bar": "missed, with an error in a change of 13% (15% among films), against a bar of 10% and 69% for predicting no change", "least_change_taken_as_resolved": "17%"}}}, "atoms_in_the_cell": {"Hf": 25, "O": 68, "Si": 9}, "density_g_per_cm3": 7.296, "youngs_modulus_gpa": 115.003, "mean_coordination": 5.794, "mean_bond_length_angstrom": 2.033, "formation_energy_ev_per_atom": -3.469, "static_dielectric_constant": 13.046, "refractive_index": 1.91, "tauc_gap_ev": 5.712, "bulk_modulus_gpa": 94.78, "shear_modulus_gpa": 44.308, "electronic_dielectric_constant": 3.558, "hse06_gap_between_levels_at_gamma_ev": 5.321, "failures": [], "structure_from_the_learned_potential": {"cubic_cell_side_angstrom": 10.983, "positions_angstrom": {"Hf": [[6.446, 4.471, 2.146], [7.082, 7.381, 8.541], [5.023, 9.764, 9.594], [0.514, 2.955, 5.592], [7.604, 0.066, 6.495], [3.189, 0.64, 3.794], [6.844, 7.459, 0.937], [8.379, 10.219, 1.54], [8.614, 2.96, 8.041], [3.75, 3.78, 4.203], [0.516, 1.219, 2.272], [1.759, 8.614, 4.316], [4.863, 3.969, 7.736], [10.189, 8.383, 7.259], [4.236, 6.147, 10.34], [8.882, 5.513, 6.194], [1.465, 5.619, 7.082], [9.527, 6.979, 2.755], [9.765, 6.177, 10.08], [2.459, 9.586, 7.49], [4.283, 6.874, 6.433], [8.617, 1.928, 3.21], [10.332, 10.462, 4.768], [4.388, 1.333, 1.006], [8.614, 10.14, 9.473]], "O": [[3.055, 8.881, 9.32], [10.929, 1.02, 6.268], [2.961, 6.553, 8.301], [4.855, 10.901, 2.673], [0.712, 9.476, 6.094], [9.601, 3.531, 6.206], [9.788, 7.239, 0.722], [2.396, 2.212, 4.833], [6.816, 9.453, 8.37], [5.46, 5.738, 0.863], [1.649, 0.614, 8.251], [0.014, 5.636, 2.589], [4.195, 10.194, 0.457], [2.486, 6.916, 10.82], [5.094, 2.965, 5.704], [0.649, 6.247, 9.126], [7.697, 6.003, 2.057], [2.941, 9.364, 2.819], [9.986, 4.418, 10.873], [5.875, 0.839, 10.335], [4.169, 4.429, 9.494], [10.724, 8.54, 3.834], [7.198, 3.144, 3.976], [9.616, 10.59, 0.075], [8.055, 0.75, 8.343], [0.997, 8.473, 8.411], [2.396, 4.361, 2.845], [2.455, 1.064, 1.886], [8.188, 2.523, 10.362], [6.425, 3.062, 8.795], [5.042, 8.054, 4.978], [8.914, 6.0, 4.364], [8.35, 3.461, 1.79], [5.801, 2.958, 0.623], [10.713, 6.554, 6.593], [7.649, 6.472, 10.206], [1.067, 4.866, 4.978], [4.518, 8.872, 7.249], [10.677, 2.391, 3.667], [9.917, 0.018, 2.749], [3.348, 10.167, 5.396], [3.548, 5.017, 6.201], [5.252, 4.915, 3.615], [2.097, 6.848, 3.623], [5.251, 8.243, 1.873], [5.91, 10.605, 5.626], [9.182, 8.187, 9.027], [4.341, 2.307, 2.954], [6.988, 4.571, 6.316], [5.434, 7.785, 9.994], [7.457, 0.874, 2.05], [8.191, 7.273, 6.893], [1.205, 10.936, 3.894], [10.327, 10.407, 8.301], [8.91, 4.911, 8.378], [10.343, 2.068, 0.951], [8.583, 0.644, 4.791], [1.157, 3.752, 7.292], [5.574, 6.164, 7.833], [9.024, 9.619, 6.138], [8.056, 8.495, 2.43], [7.399, 2.111, 6.452], [3.975, 0.034, 8.334], [3.201, 1.639, 10.364], [2.433, 7.7, 6.13], [3.533, 2.525, 7.83], [10.345, 2.103, 8.604], [7.24, 9.405, 0.002]], "Si": [[6.535, 2.33, 10.263], [3.1, 1.353, 8.793], [9.267, 3.16, 0.481], [1.934, 7.425, 9.357], [0.027, 0.833, 7.911], [4.316, 9.505, 1.968], [6.668, 3.215, 5.5], [1.345, 5.435, 3.413], [4.827, 9.466, 5.716]]}}, "structure_relaxed_by_dft": {"cubic_cell_side_angstrom": 10.971, "positions_angstrom": {"Hf": [[6.417, 4.484, 2.146], [7.081, 7.378, 8.534], [5.043, 9.767, 9.596], [0.514, 2.959, 5.586], [7.596, 0.082, 6.48], [3.192, 0.634, 3.804], [6.852, 7.45, 0.931], [8.361, 10.218, 1.54], [8.606, 2.953, 8.037], [3.719, 3.783, 4.207], [0.519, 1.182, 2.274], [1.746, 8.591, 4.315], [4.876, 3.96, 7.706], [10.186, 8.369, 7.237], [4.246, 6.138, 10.288], [8.854, 5.51, 6.195], [1.471, 5.625, 7.075], [9.501, 6.983, 2.77], [9.756, 6.177, 10.055], [2.461, 9.586, 7.485], [4.288, 6.861, 6.42], [8.623, 1.95, 3.183], [10.318, 10.471, 4.773], [4.386, 1.33, 1.028], [8.628, 10.129, 9.463]], "O": [[3.056, 8.875, 9.31], [10.93, 1.021, 6.273], [2.98, 6.555, 8.285], [4.857, 10.882, 2.686], [0.715, 9.458, 6.086], [9.582, 3.532, 6.206], [9.725, 7.233, 0.724], [2.383, 2.202, 4.842], [6.824, 9.459, 8.355], [5.466, 5.73, 0.835], [1.66, 0.605, 8.246], [10.953, 5.613, 2.584], [4.197, 10.184, 0.465], [2.501, 6.907, 10.806], [5.074, 2.939, 5.673], [0.656, 6.246, 9.111], [7.667, 6.009, 2.089], [2.942, 9.363, 2.835], [9.986, 4.414, 10.853], [5.882, 0.826, 10.322], [4.178, 4.406, 9.465], [10.696, 8.523, 3.845], [7.189, 3.141, 3.963], [9.618, 10.589, 0.08], [8.082, 0.76, 8.326], [1.002, 8.462, 8.392], [2.377, 4.33, 2.811], [2.46, 1.045, 1.889], [8.179, 2.534, 10.35], [6.424, 3.05, 8.781], [5.045, 8.045, 4.967], [8.896, 5.978, 4.36], [8.308, 3.498, 1.782], [5.786, 2.956, 0.62], [10.693, 6.529, 6.581], [7.639, 6.457, 10.195], [1.093, 4.858, 4.957], [4.517, 8.853, 7.242], [10.679, 2.364, 3.683], [9.893, 0.0, 2.753], [3.335, 10.141, 5.408], [3.553, 5.0, 6.198], [5.218, 4.922, 3.627], [2.084, 6.839, 3.579], [5.249, 8.226, 1.862], [5.9, 10.604, 5.613], [9.177, 8.168, 9.015], [4.329, 2.299, 2.961], [6.947, 4.569, 6.308], [5.447, 7.79, 9.98], [7.443, 0.894, 2.033], [8.18, 7.281, 6.876], [1.201, 10.912, 3.889], [10.335, 10.384, 8.295], [8.876, 4.925, 8.375], [10.261, 2.067, 1.032], [8.585, 0.678, 4.788], [1.162, 3.754, 7.283], [5.564, 6.152, 7.849], [9.016, 9.627, 6.145], [8.04, 8.5, 2.441], [7.378, 2.118, 6.451], [3.985, 0.025, 8.33], [3.215, 1.635, 10.354], [2.426, 7.655, 6.105], [3.55, 2.504, 7.796], [10.345, 2.104, 8.608], [7.237, 9.399, 10.964]], "Si": [[6.525, 2.327, 10.251], [3.113, 1.352, 8.783], [9.239, 3.179, 0.489], [1.945, 7.429, 9.348], [0.035, 0.831, 7.915], [4.313, 9.485, 1.973], [6.646, 3.207, 5.479], [1.336, 5.42, 3.378], [4.827, 9.454, 5.713]]}}, "run_times": ["melt and quench on the learned potential PET-MAD-S 1.6, 6 runs (99 to 102 atoms): 3,770 to 7,107 s each on 4 vCPUs (AMD EPYC, Intel Xeon).", "r²SCAN+rVV10 relaxation in VASP, 6 runs (99 to 102 atoms): 357 to 834 s each on 16 vCPUs (AMD EPYC, Intel Xeon).", "r²SCAN response to a field in VASP, 4 runs (99 to 102 atoms): 1,188 to 1,568 s each on 16 vCPUs (AMD EPYC, Intel Xeon).", "r²SCAN+rVV10 force constants in VASP, 4 runs (99 to 102 atoms): 499 to 598 s each on 16 vCPUs (AMD EPYC, Intel Xeon).", "r²SCAN+rVV10 elastic constants in VASP, 6 runs (99 to 102 atoms): 722 to 1,341 s each on 16 vCPUs (AMD EPYC, Intel Xeon).", "HSE06 levels in VASP, 4 runs (99 to 102 atoms): 224 to 333 s each on 16 vCPUs (AMD EPYC, Intel Xeon).", "r²SCAN optical spectrum in VASP, 4 runs (99 to 102 atoms): 424 to 1,072 s each on 16 vCPUs (AMD EPYC, Intel Xeon)."]}